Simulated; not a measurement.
{"material": "amorphous Ge₃₀Si₂₉As₁₀Te₃₁", "family": "selector and phase-change alloys", "design": {"base": "Te", "second": "Si", "second_percent": 29, "third": "As", "third_percent": 10, "fourth": "Ge", "fourth_percent": 30}, "nominal_atomic_percent": {"As": 10.0, "Ge": 30.0, "Si": 29.0, "Te": 31.0}, "method": "One cell of this glass, which learned potentials quenched from the melt and DFT then relaxed. One cell's values scatter about the glass's. The melts were cooled under a load, which was chosen to bring six trial glasses near their measured densities. So fast a quench leaves more disorder than a real glass has, and the composition may really crystallise or unmix. VASP then calculated the cells in r²SCAN+rVV10 at one k-point, without spin. A cell counts as relaxed if no force is over 0.15 eV/Å. A learned potential proposes how the ions follow a strain or a field, and directions in which it slides are pinned. That can leave one cell's modulus a fifth too high. The moduli are Voigt's averages, an upper bound. Neighbours are counted within 0.4 Å of the sum of their covalent radii but not across four-membered rings, and their means are over the atoms. The mean bond length averages each kind of bond's median. The formation energy is from the elements' crystals and molecules, whose runs had their own cutoff and k-meshes, with no correction. The electrons' responses are plain r²SCAN's. The spectrum is of independent electrons on a finer mesh, with the empty bands raised by HSE06's shift. Tauc's line is fitted where α is 100,000 to 400,000 per cm. The index is at 1550 nm, from that spectrum alone. The index leaves out the defects' absorption, below the Tauc gap or under 0.25 eV in r²SCAN. A nearly gapless cell's index can be a fifth from the others'.", "check_against_measurements": {"summary": "Against measurements on chalcogenide films and glasses, this method's mean error, and its root-mean-square error in a change, were: density 3% low and 4% (32 cases, and 1 with no value); Young's modulus 14% low and 20% (32 cases); index 7% high and 11% (18 cases); dielectric constant κ 4% high and 24% (8 cases, and 2 with no value); Tauc gap 22% low and 29% (27 cases). Over amorphous materials of all sorts, they were 1% high and 2% for 50 bond lengths, and 1% high and 13% for 53 coordination numbers. Between like materials the Tauc gap did no better than predicting no change. There were too few cases to judge dielectric constant κ. No formation energy or thermal conductivity was compared.", "properties": {"density": {"bar": "met", "least_change_taken_as_resolved": "10%"}, "Young's modulus": {"bar": "missed, with an error in a change of 20%, against a bar of 13% and 44% for predicting no change", "least_change_taken_as_resolved": "22%"}, "refractive index": {"bar": "missed, with an error in a change of 11%, against a bar of 3.5% and 22% for predicting no change", "least_change_taken_as_resolved": "13%"}, "mean bond length": {"bar": "missed, with an error in a change of 2.7% among films, against a bar of 2% and 22% for predicting no change", "least_change_taken_as_resolved": "4%"}, "mean coordination number": {"bar": "missed, with an error in a change of 13% (15% among films), against a bar of 10% and 69% for predicting no change", "least_change_taken_as_resolved": "17%"}}, "failed": {"Tauc gap, between like materials": "an error in a change of 29%, against a bar of 9% and 24% for predicting no change"}}, "atoms_in_the_cell": {"As": 10, "Ge": 30, "Si": 29, "Te": 31}, "density_g_per_cm3": 4.601, "youngs_modulus_gpa": 45.502, "mean_coordination": 3.28, "mean_bond_length_angstrom": 2.504, "formation_energy_ev_per_atom": 0.098, "bulk_modulus_gpa": 29.759, "shear_modulus_gpa": 18.272, "failures": [], "structure_from_the_learned_potential": {"cubic_cell_side_angstrom": 14.04, "positions_angstrom": {"As": [[0.575, 7.23, 2.529], [13.197, 1.858, 12.227], [11.379, 0.645, 13.397], [3.769, 3.078, 2.76], [0.461, 13.294, 2.974], [3.205, 5.822, 13.936], [0.802, 12.784, 13.075], [10.319, 12.668, 10.781], [4.518, 5.332, 3.659], [5.673, 0.543, 7.464]], "Ge": [[8.688, 2.796, 6.041], [12.552, 9.468, 4.761], [8.36, 4.583, 2.454], [5.05, 10.735, 2.006], [13.798, 5.535, 13.158], [0.292, 1.41, 1.69], [12.128, 3.803, 13.575], [11.771, 9.146, 11.579], [8.701, 11.366, 9.431], [3.92, 8.591, 6.047], [1.094, 8.578, 11.389], [8.059, 0.967, 7.606], [9.114, 6.383, 12.655], [7.848, 7.692, 5.11], [6.963, 5.442, 4.36], [8.713, 8.894, 8.947], [12.427, 12.517, 9.519], [6.638, 4.427, 10.426], [6.017, 11.467, 12.986], [1.341, 3.458, 2.476], [12.262, 2.564, 5.103], [8.634, 12.635, 7.235], [10.018, 7.647, 10.652], [10.888, 1.618, 3.27], [10.688, 4.255, 6.037], [5.568, 0.81, 10.017], [11.221, 6.443, 7.171], [10.519, 12.333, 5.729], [1.099, 2.612, 7.685], [12.57, 12.92, 6.979]], "Si": [[9.553, 8.187, 6.795], [11.185, 11.253, 12.515], [6.777, 4.152, 6.406], [6.816, 6.091, 13.354], [6.248, 9.053, 6.318], [10.318, 9.948, 5.41], [2.621, 8.447, 2.29], [0.988, 1.05, 13.512], [7.152, 11.081, 3.382], [12.556, 12.654, 13.855], [12.066, 2.0, 1.22], [12.384, 9.957, 2.351], [13.917, 8.88, 0.902], [4.995, 2.771, 7.231], [1.17, 5.449, 1.06], [8.797, 9.412, 3.663], [13.423, 0.607, 10.157], [10.15, 9.403, 1.707], [10.623, 13.265, 3.44], [4.193, 6.805, 1.804], [8.366, 12.963, 2.708], [4.028, 3.66, 0.434], [1.935, 10.004, 0.697], [12.444, 12.306, 2.178], [13.272, 1.219, 6.809], [9.424, 10.719, 13.906], [8.712, 2.509, 3.671], [13.326, 7.88, 12.911], [1.781, 12.304, 1.197]], "Te": [[1.973, 6.958, 9.57], [3.29, 1.822, 12.861], [6.289, 12.142, 10.355], [2.994, 2.197, 5.84], [3.134, 6.097, 5.76], [13.46, 9.983, 9.688], [1.098, 4.606, 11.174], [3.114, 9.815, 12.508], [6.482, 3.585, 13.903], [11.725, 5.957, 9.662], [5.419, 6.758, 11.453], [6.863, 0.812, 3.378], [8.147, 1.678, 10.091], [0.143, 11.212, 5.878], [9.818, 3.868, 12.459], [8.259, 12.987, 0.15], [1.73, 0.57, 9.406], [7.749, 5.522, 8.243], [6.086, 8.75, 8.791], [0.075, 4.273, 4.561], [7.796, 9.458, 12.487], [10.413, 5.63, 3.826], [10.641, 7.141, 0.624], [13.409, 7.426, 6.14], [6.437, 11.606, 5.82], [2.797, 9.537, 8.139], [4.256, 3.705, 9.436], [11.777, 1.919, 8.756], [3.166, 10.153, 4.067], [6.502, 7.612, 1.333], [4.066, 13.242, 1.694]]}}, "structure_relaxed_by_dft": {"cubic_cell_side_angstrom": 14.059, "positions_angstrom": {"As": [[0.585, 7.256, 2.551], [13.212, 1.861, 12.229], [11.409, 0.625, 13.419], [3.808, 3.147, 2.743], [0.483, 13.317, 2.958], [3.179, 5.868, 13.882], [0.843, 12.814, 13.074], [10.31, 12.67, 10.828], [4.509, 5.414, 3.612], [5.641, 0.544, 7.53]], "Ge": [[8.698, 2.809, 6.048], [12.61, 9.477, 4.769], [8.444, 4.617, 2.416], [5.132, 10.752, 1.986], [13.789, 5.548, 13.198], [0.307, 1.428, 1.675], [12.129, 3.791, 13.621], [11.736, 9.161, 11.611], [8.738, 11.378, 9.42], [3.919, 8.522, 6.109], [1.037, 8.513, 11.379], [8.039, 0.958, 7.61], [9.147, 6.413, 12.697], [7.878, 7.658, 5.108], [6.962, 5.411, 4.319], [8.776, 8.921, 8.929], [12.43, 12.516, 9.56], [6.626, 4.375, 10.449], [6.002, 11.554, 12.925], [1.355, 3.49, 2.484], [12.259, 2.567, 5.099], [8.65, 12.668, 7.258], [10.02, 7.653, 10.667], [10.888, 1.613, 3.268], [10.704, 4.269, 6.057], [5.559, 0.838, 10.051], [11.248, 6.437, 7.177], [10.539, 12.308, 5.743], [1.047, 2.684, 7.679], [12.589, 12.934, 6.995]], "Si": [[9.581, 8.165, 6.787], [11.206, 11.275, 12.563], [6.747, 4.136, 6.388], [6.842, 6.064, 13.4], [6.257, 8.997, 6.347], [10.35, 9.935, 5.394], [2.621, 8.486, 2.264], [1.006, 1.071, 13.504], [7.171, 11.097, 3.428], [12.616, 12.667, 13.871], [12.077, 1.982, 1.224], [12.404, 9.98, 2.355], [13.932, 8.897, 0.915], [4.977, 2.762, 7.226], [1.183, 5.478, 1.068], [8.798, 9.41, 3.669], [13.409, 0.621, 10.143], [10.166, 9.434, 1.718], [10.638, 13.267, 3.449], [4.18, 6.861, 1.72], [8.365, 12.992, 2.764], [4.039, 3.721, 0.413], [1.924, 10.04, 0.672], [12.462, 12.319, 2.175], [13.3, 1.227, 6.802], [9.436, 10.784, 13.961], [8.742, 2.552, 3.671], [13.271, 7.894, 12.959], [1.817, 12.335, 1.175]], "Te": [[2.066, 6.925, 9.613], [3.336, 1.825, 12.909], [6.252, 12.123, 10.28], [2.955, 2.28, 5.816], [3.13, 6.023, 5.775], [13.342, 9.906, 9.636], [1.02, 4.565, 11.218], [3.054, 9.819, 12.455], [6.51, 3.575, 13.98], [11.769, 5.974, 9.682], [5.43, 6.741, 11.52], [6.896, 0.799, 3.578], [8.201, 1.638, 10.109], [0.168, 11.282, 5.819], [9.858, 3.881, 12.436], [8.252, 13.052, 0.201], [1.681, 0.559, 9.344], [7.68, 5.502, 8.257], [6.151, 8.782, 8.836], [0.038, 4.312, 4.544], [7.789, 9.519, 12.552], [10.516, 5.626, 3.812], [10.722, 7.165, 0.649], [13.459, 7.5, 6.257], [6.432, 11.577, 5.861], [2.849, 9.533, 8.227], [4.223, 3.672, 9.448], [11.739, 1.916, 8.77], [3.258, 10.142, 4.068], [6.504, 7.653, 1.301], [4.134, 13.25, 1.687]]}}, "run_times": ["melt and quench on a learned NEP in LAMMPS, and an anneal on PET-MAD-S 1.6, 6 runs (100 atoms): 1,315 to 1,754 s each on 4 vCPUs (AMD EPYC).", "r²SCAN+rVV10 relaxation in VASP, 6 runs (100 atoms): 326 to 775 s each on 16 vCPUs (AMD EPYC, Intel Xeon).", "a step, with no result, 4 runs: 91 to 109 s each on 16 vCPUs (AMD EPYC).", "r²SCAN+rVV10 elastic constants in VASP, 6 runs (100 atoms): 787 to 1,993 s each on 16 vCPUs (AMD EPYC, Intel Xeon).", "HSE06 levels in VASP, 4 runs (100 atoms): 157 to 167 s each on 16 vCPUs (AMD EPYC).", "r²SCAN optical spectrum in VASP, 4 runs (100 atoms): 496 to 581 s each on 16 vCPUs (AMD EPYC)."]}